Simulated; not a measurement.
{"formula": "Tl6CdCl8", "space_group": "Fm-3m", "property": "band gap", "method": {"name": "HSE06, without phonons or spin–orbit coupling, but for the values that name the coupling", "program": "dft", "known_error": "In our tests on ten halides of Tl or Pb, HSE06 without spin–orbit coupling missed the measured gap by 0.3 eV on average, either way."}, "notes": ["The change that spin–orbit coupling makes to the gap is from HSE06 made self-consistent with it.", "In our tests on five halides of Tl or Pb, HSE06's gap with the coupling was 0.4 to 1.0 eV narrower than the measured one."], "caution": "The crystal's structure or ground state is in some doubt; see the notes after the results.", "values": {"band_gap_eV": 3.25, "gap_type": "direct", "valence_top_at": "Γ", "conduction_bottom_at": "Γ", "least_direct_gap_eV": 3.25, "band_gap_with_spin_orbit_eV": 3.04, "least_direct_gap_with_spin_orbit_eV": 3.04}, "structure": {"cell": {"a": 12.605}, "sites": [["Tl", "24d", 0, 0.25, 0.25], ["Cd", "4a", 0, 0, 0], ["Cl", "8c", 0.25, 0.25, 0.25], ["Cl", "24e", 0.2111, 0, 0]], "relaxed_in": "r²SCAN+rVV10", "starting_structure": "a calculated one, made by putting other elements into a structure from the Materials Project or the Crystallography Open Database and relaxing it with the learned potential PET-OMat"}, "ground_state": {"method": "r²SCAN+rVV10", "program": "dft", "energy_above_hull_meV_per_atom": 52, "band_gap_eV": 2.75, "band_gap_with_spin_orbit_eV": 2.53, "magnetic_order": "none"}, "notes_on_the_results": {"notes": ["The remaining notes are on the crystal's structure and ground state.", "Another structure of this formula, one from Alexandria in space group R-3, lies 25 meV per atom below the crystal."]}, "run_times": {"this_property": ["HSE06 single point with band energies (15 atoms, 3×3×3 k-mesh, bands at 1 k-point): 14 s on 16 vCPUs (Intel Xeon).", "HSE06 single point (15 atoms, 2×2×2 k-mesh): 17 s on 16 vCPUs (Intel Xeon).", "HSE06+SOC single point (15 atoms, 2×2×2 k-mesh): 58 s on 16 vCPUs (Intel Xeon).", "Together these used 24 vCPU-minutes."]}}